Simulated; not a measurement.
{"formula": "NdScO3", "space_group": "Pnma", "property": "the electronic and static permittivities, Born charges and optical vibrations at Γ", "method": {"name": "the dielectric response, starting from the crystal as relaxed in r²SCAN", "program": "our DFT code", "run_in": "r²SCAN", "as_run": ["Our DFT code calculated the response to a field and the vibrations at Γ by perturbation theory in r²SCAN, for the relaxed crystal."], "by_quantity": ["birefringence: r²SCAN, of the electrons alone, at long wavelengths; in size", "refractive index: r²SCAN, of the electrons alone, at long wavelengths"], "in_general": "Perturbation theory gives the electronic permittivity and, except in most magnets, the Born charges. Where it can't take the ground state's functional, another stands in. Harmonic vibrations give the ions' part. Against measurements, r²SCAN's electronic permittivity was typically 5% off (HSE06's 2%), at worst 31% high or 66% low, and the top frequency 3%. Across 120 crystals, r²SCAN's static permittivity was typically 4% off below 20, and 21% above. Our DFT code gives the electrons' response and force constants. A repeat uses VASP. Our own scripts take slopes where runs give only forces or Berry phases, impose symmetry and sum rules, find the modes, and apply Gonze and Lee's formulas.", "caveats": ["Our PAW files hold the 4f electrons of Nd in the core, as those of a trivalent ion, so its 4f moments and levels are left out unless a method treats that shell by name."]}, "notes": ["Our DFT code calculated the response to a field and the vibrations at Γ by perturbation theory in r²SCAN, for the relaxed crystal."], "structure": {"cell": {"a": 5.8, "b": 8.02, "c": 5.579}, "sites": [["Nd", "4c", 0.0562, 0.25, 0.4844], ["Sc", "4a", 0, 0, 0], ["O", "4c", 0.4602, 0.25, 0.6081], ["O", "8d", 0.2002, 0.5572, 0.6991]], "relaxed_in": "r²SCAN", "starting_structure": "a measured one from the Crystallography Open Database"}, "values": {"electronic_permittivity": 4.53, "static_permittivity": 23.9, "refractive_index": 2.128, "birefringence": 0.055, "lowest_optical_vibration_at_Γ_in_cm⁻¹": 91, "highest_vibration_at_Γ_without_the_longitudinal_shift_in_cm⁻¹": 669, "highest_vibration_at_Γ_with_the_longitudinal_shift_in_cm⁻¹": 669}, "notes_on_the_results": {"notes": ["Electronic permittivity ε∞, with the ions held: 4.57 along a, 4.39 along b and 4.62 along c, with a mean of 4.53. Well below the gap and above the vibrations, the mean gives a refractive index of 2.128, and the birefringence is 0.055.", "Born charges in e, as means over directions: Nd +3.97 (principal values +3.65, +3.93 and +4.33), Sc +3.99, O1 −2.67 (principal values −3.13, −2.88 and −2.00), O2 −2.64 (principal values −3.29, −2.47 and −2.17).", "Static permittivity, with the ions free and the cell held: 22.0 along a, 24.0 along b and 25.6 along c, with a mean of 23.9. Of the 19.3 that the ions add to the mean, 3.60 comes from the vibration at 170 cm⁻¹ (kinetic energy 54% O, 30% Nd and 15% Sc), 3.47 from that at 149 cm⁻¹ (65% O, 22% Nd and 13% Sc) and 2.02 from that at 196 cm⁻¹ (40% O, 36% Nd and 25% Sc). The lowest vibration that adds 0.1 or more is at 105 cm⁻¹ (82% Nd and 13% Sc), and adds 0.19. The polar vibrations' mean frequency, weighted by what each adds and taken over inverse squares, is 205 cm⁻¹.", "Optical vibrations at Γ, without the longitudinal shift, run from 91 to 669 cm⁻¹, and number 57. The lowest one's kinetic energy is 82% Nd and 13% O, and the highest one's 100% O. With the field that a long polar wave brings, the polar vibrations reach 663 cm⁻¹ at most, so the highest frequency is still the 669 of one that isn't polar."]}, "run_times": {"this_calculation": ["Our DFT code, r²SCAN DFPT Γ-point phonons, permittivity and Born charges with their ground state (20 atoms, 36 k-points, 144-point k-mesh for the field's response in a reduced basis): 6.2 min on 16 vCPUs (Intel Xeon)."]}}